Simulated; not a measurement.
{"formula": "Ba2LaFeO6", "space_group": "Fm-3m", "property": "relaxed structure and formation energy", "method": {"name": "r²SCAN+U (U = 2.5 eV on Fe)", "program": "dft", "known_error": "On oxides and halides with a U in our tests, it missed measured formation enthalpies by 0.03 eV per atom and volumes by 1% on average. Its competing phases and elements may have used any of our builds. Put on one zero, their energies agreed within 0.13 meV per atom in nine of ten, but about one magnetic run in fifty ended in another state."}, "notes": ["A learned potential took the relaxation's first steps, and DFT finished it. No distortion of lower symmetry was looked for, except any that an order of spins or orbitals brings, so the crystal may be unstable against one.", "The hull is built from a list of measured and predicted phases of these elements, in the same method. Most of those were relaxed by a learned potential and then loosely by DFT, which in a few left the potential's cell as it was.", "The energies of the metals with a U, and of O₂, F₂ and Cl₂, each have a shift that is fitted to measured formation enthalpies.", "The formation energy is relative to bcc Ba, double hcp La, Fe's fitted energy and O₂'s fitted energy.", "Our list of phases has no other structure of this formula, so none was compared.", "Its gap is called direct or indirect in the zone of the magnetic cell, which is twice as large as the crystal's primitive cell and folds its bands.", "In our tests on oxides, the gap in r²SCAN with a U missed measured ones by 0.5 eV on average, and was about as often too wide as too narrow.", "r²SCAN+U can choose the wrong magnetic order, or give one to a crystal that really has none."], "caution": "Some of these results are doubtful; see the notes after them.", "values": {"formation_energy_eV_per_atom": -2.642, "energy_above_hull_meV_per_atom": 39, "band_gap_eV": 1.58, "gap_is_direct": true, "least_direct_gap_eV": 1.58, "density_g_per_cm3": 6.32, "volume_Å3_per_atom": 14.85, "magnetic_order": "antiferromagnetic", "kind_of_order_is_decided_in_this_method": true, "net_moment_μB_per_formula_unit": 0.0, "dimensions_of_bonding": 3, "is_polar": false, "nearest_neighbours_Å": {"Fe–O": 1.88, "La–O": 2.33, "Ba–O": 2.98}, "neighbours": {"Ba": "12 O at 2.98 Å [BaO₁₂ cuboctahedron]", "La": "6 O at 2.33 Å [LaO₆ octahedron]", "Fe": "6 O at 1.88 Å [FeO₆ octahedron]", "O": "1 Fe at 1.88 Å, 1 La at 2.33 Å and 4 Ba at 2.98 Å"}, "shortest_distances_of_other_pairs_Å": {"Ba–La": 3.64, "Ba–Fe": 3.64}, "lowest_mixture_of_other_formulas": [{"formula": "Ba2FeO4", "space_group": "I4/mmm", "share_of_atoms": 0.35, "formation_energy_eV_per_atom": -2.434, "structure_is_by_analogy": true}, {"formula": "BaLa2Fe2O7", "space_group": "I4/mmm", "share_of_atoms": 0.3, "formation_energy_eV_per_atom": -2.886, "structure_is_from": "the Materials Project"}, {"formula": "BaO2", "space_group": "I4/mmm", "share_of_atoms": 0.225, "formation_energy_eV_per_atom": -2.186, "structure_is_from": "the Materials Project"}, {"formula": "La2O3", "space_group": "P-3m1", "share_of_atoms": 0.125, "formation_energy_eV_per_atom": -3.771, "structure_is_from": "the Materials Project"}], "energy_above_that_mixture_meV_per_atom": 39}, "structure": {"cell": {"a": 8.406}, "sites": [["Ba", "8c", 0.25, 0.25, 0.25], ["La", "4a", 0, 0, 0], ["Fe", "4b", 0.5, 0.5, 0.5], ["O", "24e", 0.2767, 0, 0]], "relaxed_in": "r²SCAN+U (U = 2.5 eV on Fe)", "before_relaxation": {"source": "a calculated one from the Alexandria database", "space_group": "Fm-3m", "cell": {"a": 8.5}, "sites": [["Ba", "8c", 0.25, 0.25, 0.25], ["La", "4a", 0, 0, 0], ["Fe", "4b", 0.5, 0.5, 0.5], ["O", "24e", 0.2739, 0, 0]]}}, "notes_on_the_results": {"notes": ["Through its 12 O, Ba shares faces with 6 Ba, 4 La and 4 Fe, and corners with 12 Ba. Through its 6 O, La shares faces with 8 Ba, and corners with 6 Fe. Through its 6 O, Fe shares faces with 8 Ba, and corners with 6 La.", "The Ba₂FeO₄ in the mixture lies 25 meV per atom below a measured form, which is in space group P2_1/c (COD 4318033).", "In rougher runs, whose k-points may differ, another magnetic order lies only 1.1 meV per Fe above the one that is given, and has a gap in r²SCAN+U that is about 0.5 eV narrower.", "Occupations of the d shells' natural orbitals, out of 1 for each spin, with U = 2.5 eV on Fe: Fe, majority 0.99 × 3, 0.70 × 2 and minority 0.44 × 2, 0.18 × 3."]}, "run_times": {"relaxation_and_ground_state": ["The learned potential PET-OMat, first guess at the structure, which DFT may not use (10 atoms): 9 s on 4 vCPUs (AMD EPYC).", "r²SCAN+U single point, 8 runs (spin-polarised): from 6 s (10 atoms, 4×4×4 k-mesh, light settings) to 13 s (10 atoms, 8×8×8 k-mesh) on 4 vCPUs (AMD EPYC), summing to 73 s.", "r²SCAN+U single point, 3 runs (20 atoms, spin-polarised): from 7 s (108 k-points, light settings) to 13 s (256 k-points) on 16 vCPUs (AMD EPYC), summing to 30 s.", "r²SCAN+U relaxation (10 atoms, 5×5×5 k-mesh, spin-polarised, 4 steps): 13 s on 4 vCPUs (AMD EPYC).", "r²SCAN+U single point (10 atoms, 4×4×4 k-mesh, light settings): 4 s on 4 vCPUs (AMD EPYC).", "r²SCAN+U single point (20 atoms, 196 k-points, spin-polarised): 73 s on 16 vCPUs (AMD EPYC).", "r²SCAN+U single point with band energies, 2 runs (20 atoms, 256 k-points, spin-polarised): 18 s (bands at 19 k-points) and 19 s (bands at 39 k-points) on 16 vCPUs (AMD EPYC).", "Together these used 44 vCPU-minutes."]}}